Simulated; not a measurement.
{"formula": "Mg2Pd8Bi", "space_group": "C2/m", "property": "Bader charges", "method": {"name": "r²SCAN, with Bader's analysis of the density", "program": "our DFT code", "known_error": "In our tests on over 100 crystals, our DFT code's and VASP's mean charges of an element differed by 0.01 e in the median, and by about 0.3 e at most, in perchlorates, where our DFT code's match a calculation with all the electrons."}, "notes": ["Sites are numbered by element in the order of the structure's list, and are given only where an element's atoms differ by 0.05 e or more.", "A Bader charge is not an oxidation state: in a salt it's usually smaller, and in an alloy it also counts how the atoms share the space.", "Our own script averages the atoms' charges, and gives any maximum of the density on a bond between two like atoms of a non-metal or metalloid to those atoms.", "Electrons between the atoms, as in an electride, count as an atom's unless the density has a maximum there.", "The values leave out spin–orbit coupling."], "structure": {"cell": {"a": 14.257, "b": 4.103, "c": 6.229, "beta": 104.86}, "sites": [["Mg", "4i", 0.279, 0, 0.3466], ["Pd", "4i", 0.0961, 0, 0.4636], ["Pd", "4i", 0.1805, 0, 0.916], ["Pd", "4i", 0.3503, 0, 0.7937], ["Pd", "4i", 0.4576, 0, 0.2754], ["Bi", "2a", 0, 0, 0]], "relaxed_in": "r²SCAN", "starting_structure": "a calculated one from the Alexandria database"}, "values": {"mean_charges_e": {"Mg": 1.6, "Pd": -0.48, "Bi": 0.64}, "charges_of_unlike_sites_e": {"Pd1": -0.51, "Pd2": -0.49, "Pd3": -0.62, "Pd4": -0.3}, "mean_basin_volumes_Å3": {"Mg": 5.5, "Pd": 18.3, "Bi": 18.6}}, "ground_state": {"method": "r²SCAN", "program": "our DFT code", "energy_above_hull_meV_per_atom": 26, "magnetic_order": "none"}, "run_times": {"this_property": ["Our DFT code, r²SCAN single point with Bader charges (11 atoms, 540 k-points): 19 s on 16 vCPUs (AMD EPYC)."]}}